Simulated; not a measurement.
{"formula": "MgRu6Ga5", "space_group": "Immm", "property": "Bader charges", "method": {"name": "r²SCAN, with Bader's analysis of the density", "program": "our DFT code", "known_error": "In our tests on over 100 crystals, our DFT code's and VASP's mean charges of an element differed by 0.01 e in the median, and by about 0.3 e at most, in perchlorates, where our DFT code's match a calculation with all the electrons."}, "notes": ["Sites are numbered by element in the order of the structure's list, and are given only where an element's atoms differ by 0.05 e or more.", "A Bader charge is not an oxidation state: in a salt it's usually smaller, and in an alloy it also counts how the atoms share the space.", "Our own script averages the atoms' charges, and gives any maximum of the density on a bond between two like atoms of a non-metal or metalloid to those atoms.", "Electrons between the atoms, as in an electride, count as an atom's unless the density has a maximum there."], "caution": "The crystal's structure or ground state is in some doubt; see the notes after the results.", "values": {"mean_charges_e": {"Mg": 1.61, "Ru": -0.64, "Ga": 0.45}, "charges_of_unlike_sites_e": {"Ru1": -0.77, "Ru2": -0.58, "Ga1": 0.45, "Ga2": 0.5, "Ga3": 0.4}, "mean_basin_volumes_Å3": {"Mg": 4.8, "Ru": 17.2, "Ga": 11.4}}, "structure": {"cell": {"a": 4.264, "b": 6.05, "c": 12.788}, "sites": [["Mg", "2a", 0, 0, 0], ["Ru", "4h", 0, 0.2353, 0.5], ["Ru", "8l", 0, 0.2587, 0.1733], ["Ga", "2d", 0.5, 0, 0.5], ["Ga", "4i", 0, 0, 0.3323], ["Ga", "4j", 0.5, 0, 0.1571]], "relaxed_in": "r²SCAN", "starting_structure": "a calculated one from the Alexandria database"}, "ground_state": {"method": "r²SCAN", "program": "our DFT code", "energy_above_hull_meV_per_atom": 25, "magnetic_order": "ferromagnetic", "kind_of_order_is_decided_in_this_method": false}, "notes_on_the_results": {"notes": ["The remaining notes are on the crystal's structure and ground state.", "The magnetic order is undecided, since the lowest states are too close to rank with confidence. DFT often gives a metal weak moments that the real one lacks, so this one's may not be real.", "The ground state leaves out spin–orbit coupling, which is strong on Ru, and can change or remove the moments, and with them the order and any gap."]}, "run_times": {"this_property": ["Our DFT code, r²SCAN single point with Bader charges (12 atoms, 540 k-points, spin-polarised): 35 s on 16 vCPUs (AMD EPYC)."]}}